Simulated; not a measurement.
{"formula": "BiFe2ScO6", "space_group": "R3", "property": "lattice thermal conductivity", "of": {"temperature_K": 600}, "method": {"name": "the phonons' Boltzmann equation with three-phonon, four-phonon and isotope scattering but none by spins, and wave-like tunnelling between branches, on forces from r²SCAN+U", "program": "The DFT code, phono3py 4.13 and FourPhonon 1.3, with our own scripts for the force constants", "known_error": "In our test of r²SCAN near 300 K on 7 crystals with such strongly damped phonons, it was typically a factor of 1.4 from the measured value, and mostly too low. None of those was a metal or a magnet, or held hydrogen."}, "notes": ["The crystal is taken as perfectly ordered, and any mixing of its elements on one kind of site, as in a solid solution, would usually lower the conductivity, and greatly if their masses differ widely.", "The conductivity is a mean over directions, for the perfect lattice as it is at 0 K, whether or not that survives to this temperature.", "The force constants were fitted to the forces in 142 randomly displaced supercells, with Born charges found by perturbation theory with PBEsol+U, on the crystal as relaxed in that, with a U of 3.5 eV on Fe.", "The forces are those of the ferrimagnetic state that was calculated, at 0 K. Heat that the spins carry is left out, and so is their scattering of phonons. That scattering would lower the lattice's part, above all where the spins are disordered. In our test at 300 K, MnF₂, MnO and MnTe, and NiO and Fe₂O₃ with a U, came out at 0.7 to 1.4 times their measured conductivities, but Cr₂O₃ at 3.4 times.", "The strongest bonds set the cubic forces' share, which says little of a loosely held atom.", "The carriers' medians are weighted by the heat that each mode carries, and that of the free path needn't be the product of the other two. These medians follow whichever modes still carry the heat, so more scattering can raise them.", "Branches are counted from the lowest at each wavevector.", "The phonons' mesh has 1,089 wavevectors, and a listed mode's share of the heat is that of all its equivalent wavevectors together. The modes nearest Γ also stand for the longer waves that the mesh misses, so their shares, and those of the lowest frequencies, depend on the mesh.", "Tunnelling between branches is in the conductivity, and is left out of the shares of the heat and of the medians.", "An element's sites are numbered in the order in which the structure lists them.", "The heat capacity and the diffusivity too are the vibrations' alone.", "Wavevectors q are in the reciprocal axes of the conventional cell.", "The vibrations are calculated without spin–orbit coupling, which can shift them with such heavy atoms.", "The remaining notes are on the crystal's structure and ground state.", "In our tests on oxides, the gap in r²SCAN with a U missed measured ones by 0.5 eV on average, and was about as often too wide as too narrow.", "r²SCAN+U can choose the wrong magnetic order, or give one to a crystal that really has none."], "caution": "Some of these results are doubtful; see the notes after them.", "structure": {"cell": {"a": 5.388, "c": 13.927}, "sites": [["Bi", "3a", 0, 0, 0], ["Fe", "3a", 0, 0, 0.2227], ["Fe", "3a", 0, 0, 0.7259], ["Sc", "3a", 0, 0, 0.5132], ["O", "9b", 0.0439, 0.6947, 0.7911], ["O", "9b", 0.0958, 0.3546, 0.2891]], "relaxed_in": "r²SCAN+U (U = 2.5 eV on Fe)", "starting_structure": "a calculated one from the Alexandria database"}, "values": {"conductivity_W_per_m_K": 2.4, "conductivity_by_axis_W_per_m_K": {"a": 2.5, "b": 2.5, "c": 2.2}, "isotopically_pure_conductivity_W_per_m_K": 2.4, "conductivity_in_100_nm_grains_W_per_m_K": 2.0, "conductivity_by_axis_within_one_100_nm_grain_W_per_m_K": {"a": 2.0, "b": 2.0, "c": 1.8}, "frequency_below_which_heat_is_carried_in_100_nm_grains_cm-1": {"50%": 57, "90%": 256}, "percent_of_heat_by_the_lowest_three_branches_in_100_nm_grains": 73, "lattice_thermal_diffusivity_mm2_per_s": 0.71, "isochoric_heat_capacity_MJ_per_m3_K": 3.34, "heat_carriers": {"median_free_path_nm": 24, "median_speed_km_per_s": 3.0, "median_lifetime_ps": 8.6, "percent_of_heat_capacity_that_carries_half_the_heat": 0.25}, "frequency_below_which_heat_is_carried_cm-1": {"50%": 45, "90%": 225}, "percent_of_heat_by_frequency_cm-1": {"0 to 50": 56, "50 to 100": 24, "100 to 150": 3, "150 to 200": 5, "200 to 250": 4, "250 to 300": 2, "300 to 350": 2, "over 350": 3}, "percent_of_heat_by_branch": {"1": 21, "2": 33, "3": 26, "4": 2, "5": 2, "6": 3, "7 to 30": 13}, "modes_that_carry_the_most_heat": [{"branch": 3, "at": "q = (1/11, 0, 0)", "equivalent_wavevectors": 6, "frequency_cm-1": 42, "speed_km_per_s": 6.2, "lifetime_ps": 12, "percent_of_heat": 9.5}, {"branch": 2, "at": "q = (1/11, 0, 0)", "equivalent_wavevectors": 6, "frequency_cm-1": 22, "speed_km_per_s": 3.3, "lifetime_ps": 27, "percent_of_heat": 5.9}, {"branch": 2, "at": "q = (1/11, 0, 1/3)", "equivalent_wavevectors": 6, "frequency_cm-1": 34, "speed_km_per_s": 3.1, "lifetime_ps": 24, "percent_of_heat": 4.8}, {"branch": 1, "at": "q = (1/11, 0, 0)", "equivalent_wavevectors": 6, "frequency_cm-1": 20, "speed_km_per_s": 3.0, "lifetime_ps": 26, "percent_of_heat": 4.7}, {"branch": 3, "at": "q = (0, 0, 1/3)", "equivalent_wavevectors": 2, "frequency_cm-1": 45, "speed_km_per_s": 5.2, "lifetime_ps": 15, "percent_of_heat": 4.1}, {"branch": 2, "at": "q = (0, 1/11, 1/3)", "equivalent_wavevectors": 6, "frequency_cm-1": 35, "speed_km_per_s": 3.2, "lifetime_ps": 19, "percent_of_heat": 4.1}, {"branch": 1, "at": "q = (0, 1/11, 1/3)", "equivalent_wavevectors": 6, "frequency_cm-1": 32, "speed_km_per_s": 3.0, "lifetime_ps": 21, "percent_of_heat": 4.0}, {"branch": 2, "at": "q = (1/11, 1/11, 0)", "equivalent_wavevectors": 6, "frequency_cm-1": 37, "speed_km_per_s": 3.0, "lifetime_ps": 20, "percent_of_heat": 3.2}], "heat_capacity_weighted_anharmonic_linewidth_percent_of_frequency": 7.5, "cubic_forces_at_classical_thermal_displacements_percent_of_harmonic": 22, "four_phonon_percent_of_heat_carrying_phonons_scattering": 14, "tunnelling_percent_of_conductivity": 35}, "ground_state": {"method": "r²SCAN+U", "program": "dft", "energy_above_hull_meV_per_atom": 56, "magnetic_order": "ferrimagnetic"}, "notes_on_the_results": {"notes": ["The conductivity would be 11% higher without four-phonon scattering, and unchanged in the relaxation-time approximation.", "Our own correction for the longest sound waves, which phono3py's mesh samples poorly, gives 12% of the conductivity.", "The grains' walls are taken to scatter every phonon. The conductivity in grains includes 0.83 W/(m K) of tunnelling, which was calculated again with the walls' scattering added to the modes' widths. The values by axis within one grain include tunnelling.", "Tunnelling isn't calculated again for the mean values without four-phonon scattering and with one isotope of each element, but is held at 0.83 W/(m K).", "By the fitted force constants, the lowest optical mode at Γ is 128 cm⁻¹, moving the atoms mostly perpendicular to c, with 51% of its kinetic energy on Bi, 22% on O (14% on O1) and 18% on Fe (14% on Fe1); and the lowest mode of the waves that double the cell, at q = (0, 1/2, 1), is 64 cm⁻¹, moving the atoms mostly perpendicular to c, with 83% of its kinetic energy on Bi and 12% on Fe. A mode can be low because its atoms are heavy, so these shares needn't show which atom is held most loosely.", "At 600 K its phonons are strongly damped. Heat then also shifts their frequencies, which is left out, and can change the value by a third or more.", "A separate calculation of its harmonic spectrum, by frozen waves, found no imaginary mode at its own wavevectors.", "The remaining notes are on the crystal's structure and ground state.", "Its opposed Fe moments are equal, as in an antiferromagnet, and it counts as ferrimagnetic only because no symmetry relates their sites."]}, "run_times": {"this_property": ["Drawing of randomly displaced supercells: 2 s on 4 vCPUs (Intel Xeon).", "r²SCAN+U single point, 110 runs (spin-polarised): from 9 s (40 atoms, 2×2×2 k-mesh) to 45 s (50 atoms, 9 k-points) on 16 vCPUs, summing to 33 min.", "r²SCAN+U single point, 36 runs (30 atoms, spin-polarised): from 22 s (9 k-points) to 41 s (12 k-points) on 4 vCPUs (Intel Xeon), summing to 19 min.", "PBEsol+U single point, 2 runs (10 atoms, spin-polarised): 12 s (98 k-points) and 30 s (7×7×7 k-mesh) on 4 vCPUs (Intel Xeon).", "PBEsol+U relaxation (10 atoms, 98 k-points, spin-polarised, 7 steps): 24 s on 4 vCPUs (Intel Xeon).", "PBEsol+U single point with band energies (10 atoms, 7×7×7 k-mesh, bands at 94 k-points, spin-polarised): 17 s on 16 vCPUs (Intel Xeon).", "PBEsol+U single point with band energies, 2 runs (10 atoms, 7×7×7 k-mesh, spin-polarised): 30 s (bands at 37 k-points) and 33 s (bands at 41 k-points) on 4 vCPUs (Intel Xeon).", "PBEsol+U DFPT permittivity and Born charges with their ground state (10 atoms, 5×5×5 k-mesh, further k-points of its own for the field's response, spin-polarised): 23 s on 16 vCPUs (Intel Xeon).", "phono3py and FourPhonon, phonon Boltzmann transport with three-phonon scattering and randomly sampled four-phonon processes, after a fit of force constants to given forces (10 atoms, 1,089 three-phonon q-points): 3.2 min on 16 vCPUs (AMD EPYC).", "Together these used 11 vCPU-hours."]}}